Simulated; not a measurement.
{"formula": "YbPd", "space_group": "Pm-3m", "property": "orbital make-up of the electronic states", "method": {"name": "r²SCAN, with Löwdin's projections of the states", "program": "our DFT code", "known_error": "In our tests on 61 crystals, our DFT code and VASP agreed within 0.05 eV on a centre and 1 point on a share nine times in ten, but another choice of orbitals often changes a share by 10 to 60% of itself, and typically moves a centre by 0.1 eV, or by 0.3 for an early metal's d and 0.7 for a metal's p."}, "notes": ["Our DFT code projects the states on free atoms' orbitals, made orthogonal by Löwdin's method, and our own script averages over energy, so counts and shares are approximate.", "A shell's centre is the mean energy of the middle 80% of its filled states, over all its element's atoms, and its marks are the means around their 10% and 90% points. Its count includes its share of the bonds, so a formally empty shell has one too.", "Energies are from the Fermi level, and states are counted down to −12 eV, or −17 for Yb 5d. A shell may have gaps between its marks, so its centre is a mean and needn't be a level. Weight in a distant band can pull a mark far out, and the centre too.", "Densities of states are of both spins, and are converged to about 5%, except beside narrow peaks and in dips. Those at the Fermi level are averaged over about 0.1 eV, so beside a steep edge they take in its tail.", "The rest of the states lies in shells that aren't named, such as most elements' outer s, or in no orbital, as between the atoms. Most metals' empty p shells aren't projected on, so their neighbours' counts and shares take in part of that weight.", "The d shell of Yb is wide enough to take in part of the neighbours' states, so its weight in the filled states and at the Fermi level can be too high.", "These states are calculated without spin–orbit coupling, which would split Yb 4f.", "The remaining notes are on the crystal's structure and ground state.", "A real form can lie above another if it is made at high pressure or temperature. DFT can also misrank two forms, as r²SCAN puts rutile above anatase, and hcp Co above bcc.", "r²SCAN binds trivalent Yb too weakly, by about 0.6 eV for each Yb atom beyond its usual error, and divalent YbCl₂ by 0.4, in our tests against measurement. It also puts Yb's filled 4f levels too high, which narrows the gap of a compound of divalent Yb or closes it."], "caution": "The crystal's structure or ground state is in some doubt; see the notes after the results.", "values": {"filled_shells": {"Yb 5d": {"electrons_per_atom": 1.7, "centre_eV": -2.56, "lower_mark_eV": -4.1, "upper_mark_eV": -0.4}, "Yb 4f": {"electrons_per_atom": 13.6, "centre_eV": -0.65, "lower_mark_eV": -1.0, "upper_mark_eV": -0.3}, "Pd 4d": {"electrons_per_atom": 9.3, "centre_eV": -3.13, "lower_mark_eV": -3.9, "upper_mark_eV": -2.1}}, "states_at_the_fermi_level_per_eV_per_atom": null, "mean_states_per_eV_per_atom_in_ranges_from_the_fermi_level": {"−1.5 to 0 eV": 4.89, "−0.3 to 0 eV": null, "0 to 0.3 eV": 0.79, "0 to 1.5 eV": 0.6}, "shares_at_the_fermi_level_percent": {"Yb 4f": 87, "Yb 5d": 7, "Pd 4d": 3, "the rest": 3}, "states_at_the_fermi_level_per_eV_per_atom_of_its_element": null}, "structure": {"cell": {"a": 3.466}, "sites": [["Yb", "1a", 0, 0, 0], ["Pd", "1b", 0.5, 0.5, 0.5]], "relaxed_in": "r²SCAN", "starting_structure": "a measured one from the Crystallography Open Database"}, "ground_state": {"method": "r²SCAN", "program": "our DFT code", "energy_above_hull_meV_per_atom": 16, "magnetic_order": "antiferromagnetic", "kind_of_order_is_decided_in_this_method": false}, "notes_on_the_results": {"notes": ["No value is given for the states at the Fermi level, since the states vary too steeply with energy there for an average to describe them.", "No value is given for the mean density of states from −0.3 to 0 eV, since the k-mesh may be too coarse for it.", "Within 1.5 eV of the Fermi level the density of states, per eV and atom and averaged over about 0.1 eV, is highest (17.61) at −0.70 eV. It stays above half of that from −0.83 to −0.63 eV. Within 1.5 eV of the Fermi level it is lowest (0.38) at the lower end of that range.", "The remaining notes are on the crystal's structure and ground state.", "The crystal lies 16 meV per atom above another structure of this formula, one built by analogy with a form of YPd, in space group Cmcm.", "The magnetic order is undecided, since the lowest states are too close to rank with confidence. DFT often gives a metal weak moments that the real one lacks, so this one's may not be real.", "Spin–orbit coupling takes the ground state's largest spin moment from 0.32 to 0.21 μB."]}, "run_times": {"this_property": ["Our DFT code, r²SCAN single point with density of states (4 atoms, 490 k-points, 3,724-point k-mesh for the density of states, spin-polarised): 63 s on 4 vCPUs (AMD EPYC)."]}}